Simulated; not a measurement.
{"formula": "La6Co2N", "space_group": "C2/m", "property": "magnetic moments under pressure", "method": {"name": "r²SCAN+rVV10, from cells of slightly less and more volume with the shape and atoms relaxed, at 0 K", "program": "dft", "known_error": "In our tests of r²SCAN on three strongly magnetic metals, the net moment's fall with pressure was within 12% of the measured one in two of them, but three times too small in YFe₂, and in 29 crystals whose d ln m/d ln V was 1 or more, another meta-GGA found no magnetic order in half, and typically differed by a factor of two in the rest."}, "notes": ["Its molecules, chains or layers are only weakly bound to one another, so the modulus, and any slope per GPa, is rough."], "caution": "The crystal's structure or ground state is in some doubt; see the notes after the results.", "values": {"log_moment_slope_with_log_volume": 2.85, "hydrostatic_bulk_modulus_GPa": 23.8}, "structure": {"cell": {"a": 15.426, "b": 3.905, "c": 8.942, "beta": 105.79}, "sites": [["La", "4i", 0.0202, 0, 0.2761], ["La", "4i", 0.2984, 0, 0.366], ["La", "4i", 0.3738, 0, 0.9592], ["Co", "4i", 0.3444, 0, 0.6862], ["N", "2a", 0, 0, 0]], "relaxed_in": "r²SCAN+rVV10", "starting_structure": "a calculated one from the Alexandria database"}, "ground_state": {"method": "r²SCAN+rVV10", "program": "dft", "energy_above_hull_meV_per_atom": 95, "magnetic_order": "ferromagnetic", "kind_of_order_is_decided_in_this_method": false}, "notes_on_the_results": {"notes": ["With 2% less and more volume (steps of 0.02 in ln V), and the shape and atoms relaxed, in the same magnetic order, the pressure changes by +0.47 and −0.48 GPa, which is a bulk modulus of 23.8 GPa. Each 1% of volume changes a by 0.46%, b by 0.32% and c by 0.38%, and the angles too.", "The integral of the spin density's size, which is 0.10 μB per atom, changes by −5.84% when squeezed and by +5.55% when stretched, so d ln m/d ln V is 2.85. The net moment changes by −0.004 and +0.013 μB per formula unit.", "The remaining notes are on the crystal's structure and ground state.", "The magnetic order is undecided, since no order with opposed spins was tried. DFT often gives a metal weak moments that the real one lacks, so this one's may not be real."]}, "run_times": {"this_property": ["r²SCAN+rVV10 relaxation in a fixed cell, 9 runs (9 atoms, 400 k-points, spin-polarised): from 1.9 min (2 steps) to 7.4 min (6 steps) on 16 vCPUs (Intel Xeon), summing to 38 min."]}}